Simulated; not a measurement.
{"formula": "K2SrVB5O12", "space_group": "P2_1", "property": "elastic stiffness", "method": {"name": "r²SCAN, from the stresses under strains of about 1% with the atoms relaxed, at 0 K", "program": "dft", "known_error": "In our tests of r²SCAN on semiconductors and insulators without moments, the bulk modulus was typically 6% from the measured one (167 crystals), and the shear modulus 4%, mostly too high (57)."}, "notes": ["The constants are the independent ones, in Voigt's notation, with x along a and y in the plane of a and b.", "The first three moduli are a polycrystal's, as Hill's means of Reuss's and Voigt's bounds, and they give the sound speeds and the Debye temperature. The hydrostatic bulk modulus is a single crystal's, in the limit of zero pressure. The minimum conductivity is Cahill's estimate of what vibrations alone would carry in the same solid fully disordered, at high temperature, and isn't the crystal's.", "An elastically stable crystal can still have unstable vibrations.", "The remaining notes are on the crystal's structure and ground state.", "In a chromate or an alkali metal's vanadate, the gap in r²SCAN can be too wide, as four were by 15 to 23% in our tests."], "values": {"bulk_modulus_GPa": 50.9, "shear_modulus_GPa": 23.6, "young_modulus_GPa": 61.4, "poisson_ratio": 0.3, "elastically_stable": true, "elastic_constants_GPa": {"C11": 126, "C12": 25.6, "C13": 39.7, "C22": 56.4, "C23": 35.2, "C33": 110, "C44": 17.0, "C55": 32.2, "C66": 15.9, "C15": -7.3, "C25": -1.7, "C35": -5.4, "C46": 3.6}, "density_g_per_cm3": 2.8, "hydrostatic_bulk_modulus_GPa": 46.9, "bulk_modulus_bounds_GPa": [46.9, 54.9], "shear_modulus_bounds_GPa": [21.4, 25.8], "universal_anisotropy_index": 1.2, "bulk_over_shear_modulus": 2.16, "young_moduli_along_x_y_z_GPa": [107, 43.6, 82.9], "linear_compressibilities_along_x_y_z_per_TPa": [4.21, 13.9, 3.24], "longitudinal_sound_speed_km_per_s": 5.42, "transverse_sound_speed_km_per_s": 2.9, "mean_sound_speed_km_per_s": 3.24, "debye_temperature_K": 410, "minimum_lattice_thermal_conductivity_W_per_m_K": 1.1}, "structure": {"cell": {"a": 6.633, "b": 8.405, "c": 9.981, "beta": 99.67}, "sites": [["K", "2a", 0.0976, 0, 0.4045], ["K", "2a", 0.1678, 0.5898, 0.2522], ["Sr", "2a", 0.432, 0.4666, 0.9724], ["V", "2a", 0.3382, 0.2579, 0.6934], ["B", "2a", 0.0209, 0.7773, 0.9065], ["B", "2a", 0.1222, 0.013, 0.072], ["B", "2a", 0.2787, 0.7741, 0.7425], ["B", "2a", 0.3393, 0.2239, 0.2], ["B", "2a", 0.4788, 0.7621, 0.5623], ["O", "2a", 0.0456, 0.6087, 0.9575], ["O", "2a", 0.0918, 0.7908, 0.7757], ["O", "2a", 0.127, 0.1644, 0.6251], ["O", "2a", 0.1469, 0.8724, 0.0102], ["O", "2a", 0.1945, 0.3242, 0.1137], ["O", "2a", 0.2724, 0.4427, 0.7303], ["O", "2a", 0.2886, 0.0559, 0.1678], ["O", "2a", 0.2921, 0.7818, 0.6051], ["O", "2a", 0.3454, 0.2511, 0.3463], ["O", "2a", 0.4509, 0.1742, 0.8426], ["O", "2a", 0.4542, 0.7552, 0.8373], ["O", "2a", 0.4737, 0.7583, 0.425]], "relaxed_in": "r²SCAN", "starting_structure": "a measured one from the Crystallography Open Database"}, "ground_state": {"method": "r²SCAN", "program": "dft", "energy_above_hull_meV_per_atom": 0, "magnetic_order": "none"}, "run_times": {"this_property": ["r²SCAN relaxation in a fixed cell for the elastic constants, 9 runs (42 atoms, 36 k-points): from 48 s (5 steps) to 92 s (6 steps) on 16 vCPUs (AMD EPYC), summing to 10 min."]}}